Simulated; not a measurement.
{"formula": "Li4NiSi2O7", "space_group": "P1", "property": "magnetic ground state among collinear orders", "method": {"name": "r²SCAN+U (U = 2.4 eV on Ni)", "program": "dft", "known_error": "On oxides and halides with a U in our tests, it told rightly whether a magnet has a net moment or is an antiferromagnet in 158 of 184, missed measured ordered moments by 0.3 μB on average, and gave an order to 10 of 11 that really have none. Its competing phases and elements may have used any of our builds. Put on one zero, their energies agreed within 0.13 meV per atom in nine of ten, but about one magnetic run in fifty ended in another state."}, "notes": ["The moments are spins alone, and a site's is that within a sphere whose radius is about 0.4 of its atom's shortest bond.", "A label such as O1 counts that element's sites, in the structure's order.", "In our tests on oxides of divalent Mn or Ni, the gap in r²SCAN with a U was mostly too narrow, by up to 1.8 eV."], "caution": "Some of these results are doubtful; see the notes after them.", "values": {"magnetic_order": "antiferromagnetic", "kind_of_order_is_decided_in_this_method": true, "net_moment_μB_per_formula_unit": 0.0, "site_moments_μB": {"Ni": [1.66, -1.66], "O1": [0.03, -0.03], "O3": [0.04, -0.04], "O5": [0.03, -0.03], "O7": [0.04, -0.04]}, "list_of_orders": [{"order": "the ground state's order (spins opposed in all of the Ni–Ni pairs at 4.45 Å, all at 5.20 Å, none at 5.24 Å and all at 6.70 Å)", "energy_meV_per_magnetic_atom": -0.6}, {"order": "spins opposed in all of the Ni–Ni pairs at 4.45 Å, all at 5.20 Å, none at 5.24 Å and none at 6.70 Å", "energy_meV_per_magnetic_atom": -0.6}, {"order": "spins opposed in all of the Ni–Ni pairs at 4.45 Å, none at 5.20 Å, all at 5.24 Å and none at 6.70 Å", "energy_meV_per_magnetic_atom": -0.3}, {"order": "spins opposed in all of the Ni–Ni pairs at 4.45 Å, none at 5.20 Å, all at 5.24 Å and all at 6.70 Å", "energy_meV_per_magnetic_atom": -0.3}, {"order": "parallel spins", "energy_meV_per_magnetic_atom": 0}]}, "structure": {"cell": {"a": 4.449, "b": 5.204, "c": 6.704, "alpha": 98.72, "beta": 91.49, "gamma": 114.73}, "sites": [["Li", "1a", 0, 0, 0], ["Li", "1a", 0.1281, 0.2699, 0.4215], ["Li", "1a", 0.4226, 0.863, 0.2958], ["Li", "1a", 0.5796, 0.1521, 0.7072], ["Ni", "1a", 0.3083, 0.6005, 0.8651], ["Si", "1a", 0.7204, 0.4146, 0.1417], ["Si", "1a", 0.8801, 0.7164, 0.5647], ["O", "1a", 0.0538, 0.6701, 0.0839], ["O", "1a", 0.2047, 0.9735, 0.5101], ["O", "1a", 0.4215, 0.3052, 0.9596], ["O", "1a", 0.6057, 0.5627, 0.353], ["O", "1a", 0.7005, 0.834, 0.7406], ["O", "1a", 0.7855, 0.1502, 0.195], ["O", "1a", 0.9644, 0.4627, 0.6315]], "relaxed_in": "r²SCAN+U (U = 2.4 eV on Ni)", "starting_structure": "a calculated one from the Materials Project"}, "ground_state": {"method": "r²SCAN+U", "program": "dft", "energy_above_hull_meV_per_atom": 45}, "notes_on_the_results": {"notes": ["By their coarse meshes of k-points, the list's energies can be several meV off.", "The lowest orders that were compared lie within 1 meV per magnetic atom of each other, so in this method the crystal would order only below about 10 K, if at all, unless other pairs of spins couple more strongly.", "Another structure of this formula, one from the Materials Project in space group Cc, lies 9 meV per atom below the crystal.", "Spins are opposed in all of the Ni–Ni pairs at 4.45 Å and in all at 5.20 Å. The spins form alternating (1 −1 1) layers, 3.5 Å apart.", "This is the lowest state found from nine collinear starts. The list's distances and energies, per Ni, are from rougher runs with fewer k-points, on the structure relaxed from parallel spins. With the full k-points, and relaxed only where that promised a gain, this state lies 0.6 meV per Ni below parallel spins. Relaxing this order promised next to no gain, so its structure is the one to which the parallel start relaxed. The list leaves out further states, from −0.2 up.", "The electrons with a U may settle in several states, and this is the lowest that a search found in this cell."]}}